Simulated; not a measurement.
{"formula": "LaNpN3", "space_group": "Pnma", "property": "refractive index and optical absorption", "method": {"name": "r²SCAN by independent particles, moved to HSE06's gap, without excitons, local fields, phonons or spin–orbit coupling", "program": "dft", "known_error": "In our test on PbTe, whose gap spin–orbit coupling nearly closes, this method falsely made it a solar cell of 28% efficiency."}, "notes": ["In a magnet one shift for all transitions is crude, and those within an ion's own shell, which colour many such crystals, are missing. With Np, spin–orbit coupling could lower the edge by anything from almost nothing to about 1.2 eV, and no value from this spectrum is corrected for that. If p, d or f levels of Np form a band edge, spin–orbit coupling mixes them, which can brighten a weak or forbidden transition, though not one that parity forbids, and can shrink the spread between polarisations. r²SCAN misplaces the f levels of La and Np, so the transitions from or to them are unreliable.", "Spin–orbit coupling, which is left out, splits a partly filled f shell, and may change the gap and this spectrum markedly.", "The onsets share the error of HSE06's gap. We have no test on such magnets, and in our tests on four magnetic dioxides of actinides HSE06 missed the measured gap by 0.3 eV on average.", "The remaining notes are on the crystal's structure and ground state.", "A partly filled 5f shell has several states in r²SCAN, and a calculation can end in one that is up to 0.1 eV per atom above the lowest, with another gap and another ranking of the magnetic orders.", "The ground state's moments on neptunium are the spins alone, without the orbital moments that spin–orbit coupling brings. The real moments on neptunium, and their order, may be quite different, or they may vanish.", "r²SCAN puts the filled 5f levels of neptunium too high and the empty ones too low, so the real gap may be much wider than r²SCAN's.", "With spin–orbit coupling a gap in r²SCAN is usually too narrow, so it needn't be nearer the real one than the gap without.", "r²SCAN can choose the wrong magnetic order, or give one to a crystal that really has none."], "caution": "Some of these results are doubtful; see the notes after them.", "values": {"refractive_index_at_long_wavelengths": 3.07, "electronic_permittivity": 9.4, "refractive_index_at_589_nm": 3.51, "refractive_index_at_589_nm_by_polarisation": {"along a": 3.42, "along b": 3.57, "along c": 3.53}, "birefringence_at_long_wavelengths": 0.109, "birefringence_at_589_nm": 0.148, "abbe_number": null, "onset_of_direct_absorption_at_1_per_μm_eV": 2.27, "onset_above_band_gap_eV": 0.19, "onset_of_direct_absorption_at_10_per_μm_eV": 2.62, "direct_absorption_at_589_nm_per_μm": 0.055, "efficiency_of_an_ideal_solar_cell_0.5_μm_thick_by_direct_absorption_percent": 16.2}, "structure": {"cell": {"a": 6.004, "b": 8.417, "c": 5.904}, "sites": [["La", "4c", 0.0397, 0.25, 0.4936], ["Np", "4a", 0, 0, 0], ["N", "4c", 0.478, 0.25, 0.5899], ["N", "8d", 0.1975, 0.5453, 0.7269]], "relaxed_in": "r²SCAN", "starting_structure": "a guess, made by putting other elements into another crystal's structure, and relaxing or resizing it with learned potentials"}, "ground_state": {"method": "r²SCAN", "program": "dft", "energy_above_hull_meV_per_atom": 0, "magnetic_order": "antiferromagnetic"}, "notes_on_the_results": {"notes": ["Spin–orbit coupling takes much of r²SCAN's gap, so this spectrum, which lacks it, may be far from the real one.", "Every transition is moved up by 0.81 eV, which makes the least direct gap 2.08 eV, as in HSE06. That is also its band gap.", "The transition across r²SCAN's least direct gap, at Γ, is forbidden or nearly so: its Kane energy 2|p|²/m is under 0.01 eV. The first transition at that point whose mean Kane energy is 1 eV or more lies 0.94 eV higher.", "Some polarisation reaches 1 per μm at 2.24 eV, and at 2.33 eV all of them do, a spread of 0.09 eV. By axis, it is first reached at 2.33 eV along a, 2.25 eV along b and 2.24 eV along c.", "Up to 9 eV, the mean ε₂, smoothed by 0.1 eV, has peaks of 9.5 at 3.3 eV and 10 at 5.3 eV.", "Light of 589 nm lies above the direct gap, so the index there is the real part of a complex one, which we haven't tested and which can change fast with the wavelength. The mean index rises by 0.6563 from 656 to 486 nm, for an Abbe number of 3.8, which doesn't count, since the crystal absorbs at or near those wavelengths.", "Sunlight (AM1.5G) offers 12.9 mA/cm² above the band gap of 2.08 eV, of which a film 500 nm thick on a mirror, with no reflection at its front, absorbs 9.9. With only the radiative loss of a perfect absorber with that gap, a film's efficiency would be 16.2%."]}, "run_times": {"this_property": ["HSE06 single point with band energies, 2 runs (20 atoms, 24 k-points, bands at 4 k-points, spin-polarised): 8.8 to 12 min each on 16 vCPUs (Intel Xeon).", "PBEsol+U single point, 2 runs (20 atoms, 8 k-points, spin-polarised): 29 to 57 s each on 4 vCPUs (Intel Xeon).", "PBEsol+U search for the lowest filling of the orbitals (20 atoms, 8 k-points, spin-polarised, light settings): 48 s on 4 vCPUs (Intel Xeon).", "r²SCAN single point with independent-particle optics, 2 runs (20 atoms, 144 k-points, spin-polarised): 2.3 min (1 k-point for the optics, 123 empty bands) and 18 min (159 empty bands, k·p interpolation between the k-points) on 16 vCPUs.", "Together these used 11 vCPU-hours."]}}